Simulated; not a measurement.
{"formula": "PbFeO(BO3)", "space_group": "Pnma", "property": "relaxed structure and formation energy", "method": {"name": "r²SCAN+U (U = 2.5 eV on Fe)", "program": "dft", "known_error": "On oxides and halides with a U in our tests, it missed measured formation enthalpies by 0.03 eV per atom and volumes by 1% on average. Its competing phases and elements may have used any of our builds. Put on one zero, their energies agreed within 0.13 meV per atom in nine of ten, but about one magnetic run in fifty ended in another state."}, "notes": ["A learned potential took the relaxation's first steps, and DFT finished it. No distortion of lower symmetry was looked for, except any that an order of spins or orbitals brings, so the crystal may be unstable against one.", "The values with spin–orbit coupling rest on a further run, with no atom moved and the spins started along c. All the others leave it out. In our tests on four compounds of Pb, formation energies lay 0.12 eV per atom below measured enthalpies on average without the coupling, and 0.03 below with it.", "The hull is built from a list of measured and predicted phases of these elements, in the same method. Most of those were relaxed by a learned potential and then loosely by DFT, which in a few left the potential's cell as it was.", "The energies of the metals with a U, and of O₂, F₂ and Cl₂, each have a shift that is fitted to measured formation enthalpies.", "A label such as O1 counts that element's sites, in the structure's order.", "The formation energy is relative to fcc Pb, Fe's fitted energy, α-rhombohedral B and O₂'s fitted energy.", "Our list of phases has no other structure of this formula, so none was compared.", "In our tests on oxides, the gap in r²SCAN with a U missed measured ones by 0.5 eV on average, and was about as often too wide as too narrow.", "r²SCAN+U can choose the wrong magnetic order, or give one to a crystal that really has none."], "structure": {"cell": {"a": 7.125, "b": 6.01, "c": 8.301}, "sites": [["Pb", "4c", 0.0704, 0.25, 0.3584], ["Fe", "4a", 0, 0, 0], ["B", "4c", 0.2801, 0.25, 0.7677], ["O", "4c", 0.1802, 0.25, 0.9098], ["O", "4c", 0.3981, 0.25, 0.382], ["O", "8d", 0.168, 0.5513, 0.1969]], "relaxed_in": "r²SCAN+U (U = 2.5 eV on Fe)", "before_relaxation": {"source": "a measured one from the Crystallography Open Database", "space_group": "Pnma", "cell": {"a": 7.009, "b": 5.941, "c": 8.334}, "sites": [["Pb", "4c", 0.0562, 0.25, 0.357], ["Fe", "4a", 0, 0, 0], ["B", "4c", 0.28, 0.25, 0.7657], ["O", "4c", 0.182, 0.25, 0.9106], ["O", "4c", 0.3929, 0.25, 0.3845], ["O", "8d", 0.1697, 0.5494, 0.195]]}}, "values": {"formation_energy_eV_per_atom": -1.988, "energy_above_hull_meV_per_atom": 0, "band_gap_eV": 2.63, "gap_is_direct": false, "least_direct_gap_eV": 2.66, "density_g_per_cm3": 6.31, "volume_Å3_per_atom": 12.7, "magnetic_order": "antiferromagnetic", "kind_of_order_is_decided_in_this_method": true, "net_moment_μB_per_formula_unit": 0.0, "formation_energy_with_spin_orbit_eV_per_atom": -1.947, "band_gap_with_spin_orbit_eV": 2.6, "dimensions_of_bonding": 3, "is_polar": false, "nearest_neighbours_Å": {"B–O": 1.38, "Fe–O": 1.94, "Pb–O": 2.34}, "neighbours": {"Pb": "4 O (2 at 2.34 and 2 at 2.36 Å) [PbO₄, all to one side, with angles of 71, 76, 100 and 126°]", "Fe": "6 O (2 at 1.94, 2 at 2.05 and 2 at 2.11 Å) [FeO₆ octahedron, angles 82 to 98°]", "B": "3 O at 1.38 Å", "O1": "1 B at 1.38 Å and 2 Fe at 2.11 Å", "O2": "2 Fe at 1.94 Å (102° apart) and 2 Pb at 2.34 Å", "O3": "1 B at 1.38 Å, 1 Fe at 2.05 Å (B–O–Fe 129°) and 1 Pb at 2.36 Å"}, "shortest_distances_of_other_pairs_Å": {"Fe–Fe": 3.0, "Pb–Fe": 3.37, "Pb–Pb": 3.94}, "lowest_mixture_of_other_formulas": [{"formula": "Pb2B2O5", "space_group": "P1", "share_of_atoms": 0.643, "formation_energy_eV_per_atom": -2.138, "structure_is_from": "the Materials Project"}, {"formula": "Fe2O3", "space_group": "R-3c", "share_of_atoms": 0.357, "formation_energy_eV_per_atom": -1.703, "structure_is_from": "the Materials Project"}], "energy_above_that_mixture_meV_per_atom": -5}, "measured": ["Measured at an unlisted temperature: a = 7.009 Å, b = 5.941 Å and c = 8.334 Å (Park et al., Chemistry of Materials, 2003; COD 4000265). The relaxed volume is 2.4% larger. In the measured cell, the relaxed fractional coordinates put every atom within 0.10 Å of its measured place.", "Measured: volume 12.39 Å³/atom (293 K, diffraction).", "Measured: volume 12.43 Å³/atom (diffraction)."], "notes_on_the_results": {"notes": ["Through its 4 O, Pb shares edges with 2 Fe, and corners with 2 Pb (Pb–O–Pb 117°), 2 Fe and 2 B. Through its 6 O, Fe shares edges with 2 Pb and 2 Fe, and corners with 2 Pb and 4 B. Through its 3 O, B shares corners with 2 Pb and 4 Fe.", "The relaxed crystal is itself among the listed phases, one from the Materials Project, and the Materials Project or the COD lists a sample in its space group.", "Occupations of the d shells' natural orbitals, out of 1 for each spin, with U = 2.5 eV on Fe: Fe, majority 1.00 × 3, 0.99 × 2 and minority 0.28, 0.22, 0.10, 0.09, 0.07.", "The band gap is indirect, from the zone-boundary point k = (0.5, 0.5, 0.5) to the zone-boundary point k = (0, 0.5, 0). The least direct gap lies at the zone-boundary point k = (0, 0.5, 0). Here k is in the reciprocal axes of the conventional cell."]}, "run_times": {"relaxation_and_ground_state": ["The learned potential PET-OMat, first guess at the structure, which DFT may not use (28 atoms): 12 s on 4 vCPUs (Intel Xeon).", "r²SCAN+U single point, 7 runs (28 atoms): from 14 s (36 k-points, light settings) to 45 s (36 k-points, spin-polarised) on 4 vCPUs (AMD EPYC), summing to 2.9 min.", "r²SCAN+U single point, 15 runs (spin-polarised): from 10 s (28 atoms, 36 k-points, light settings) to 28 s (28 atoms, 120 k-points) on 16 vCPUs, summing to 4.8 min.", "r²SCAN+U relaxation, 3 runs (28 atoms, spin-polarised): from 20 s (36 k-points, 8 steps) to 71 s (60 k-points, 9 steps) on 16 vCPUs (AMD EPYC), summing to 1.9 min.", "r²SCAN+U search for the lowest filling of the orbitals (28 atoms, 8 k-points, spin-polarised, light settings): 42 s on 4 vCPUs (AMD EPYC).", "r²SCAN+U single point with band energies, 4 runs (28 atoms, spin-polarised): from 17 s (24 k-points, bands at 14 k-points) to 50 s (120 k-points, bands at 75 k-points) on 16 vCPUs, summing to 2.7 min.", "r²SCAN+U+SOC single point with band energies (28 atoms, 24 k-points, bands at 14 k-points): 2.4 min on 16 vCPUs (AMD EPYC).", "Together these used 3.4 vCPU-hours."]}}